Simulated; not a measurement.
{"formula": "Bi2NiAlO6", "space_group": "R3", "property": "effective masses", "method": {"name": "r²SCAN+U without spin–orbit coupling or phonons, as the bare bands' conductivity masses, averaged over each edge's carriers at 300 K", "program": "The DFT code and BoltzTraP2 26.3.1"}, "notes": ["A carrier's mass is the harmonic mean over directions.", "The distance to the next band is the least at one k-point, among the states within 0.1 eV of the edge.", "The masses are averaged over magnetic domains.", "The moments are held in their order, which a real crystal may have lost at 300 K. Another order, even of nearly the same energy, can halve or double a heavy mass.", "These masses can depend strongly on the U, and with the same U two codes differed by a quarter in one of our tests. Real carriers in such a crystal may hop as small polarons, which are left out.", "The remaining notes are on the crystal's structure and ground state.", "In our tests on oxides of divalent Mn or Ni, the gap in r²SCAN with a U was mostly too narrow, by up to 1.8 eV.", "r²SCAN+U can choose the wrong magnetic order, or give one to a crystal that really has none."], "caution": "Some of these results are doubtful; see the notes after them.", "structure": {"cell": {"a": 5.437, "c": 13.772}, "sites": [["Bi", "3a", 0, 0, 0], ["Bi", "3a", 0, 0, 0.5083], ["Al", "3a", 0, 0, 0.2238], ["Ni", "3a", 0, 0, 0.7253], ["O", "9b", 0.0991, 0.3367, 0.2909], ["O", "9b", 0.0914, 0.7271, 0.797]], "relaxed_in": "r²SCAN+U (U = 2.4 eV on Ni)", "starting_structure": "a guess, made by putting other elements into a known structure and scaling its cell"}, "values": {"electron_mass_mₑ": 3.6, "electron_masses_by_direction_mₑ": {"in the ab plane": 3.5, "along c": 3.8}, "electron_density_of_states_mass_mₑ": 5.2, "effective_density_of_conduction_states_at_300_K_per_cm3": 2.9e+20, "distance_to_the_next_conduction_band_of_its_spin_eV": 3.27, "hole_mass_mₑ": 3.7, "hole_masses_by_direction_mₑ": {"in the ab plane": 7.5, "along c": 1.8}, "hole_density_of_states_mass_mₑ": 6.8, "effective_density_of_valence_states_at_300_K_per_cm3": 4.4e+20, "distance_to_the_next_valence_band_of_its_spin_eV": 0.02}, "ground_state": {"method": "r²SCAN+U", "program": "dft", "energy_above_hull_meV_per_atom": 89, "magnetic_order": "antiferromagnetic", "kind_of_order_is_decided_in_this_method": false}, "notes_on_the_results": {"notes": ["The gap of these bands, 0.31 eV, is well under HSE06's, 0.94, but HSE06 can overstate the gaps of such compounds, so either may be the nearer.", "The real crystal may be a metal, without these band edges.", "The magnetic cell is twice as large as the crystal's primitive cell. That folds the bands, so the next band can be the same one, brought from another wavevector.", "The remaining notes are on the crystal's structure and ground state.", "The magnetic order is undecided, since the states that were compared may fill their orbitals differently."], "on_the_method": {"known_error": "We have no test on magnets or on bands as narrow as its electrons' and holes', whose masses depend strongly on the functional and the U, and whose real carriers often hop as small polarons."}}, "run_times": {"this_property": ["r²SCAN+U single point with band energies, 6 runs (20 atoms, 196 k-points, spin-polarised): from 29 s (bands at 2 k-points) to 1.9 min (bands at 320 k-points) on 16 vCPUs (AMD EPYC), summing to 7.5 min.", "BoltzTraP2, band interpolation and Boltzmann transport (20 atoms, 8 bands, 654 irreducible k-points): 13 s on 4 vCPUs (AMD EPYC).", "Together these used 2.0 vCPU-hours."]}}